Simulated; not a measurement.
{"material": "amorphous Ga₀.₈Ti₀.₂O₁.₁₆N₀.₂₉ on SiGe₃", "family": "amorphous insulators on silicon, germanium and other cubic channels", "design": {"channel": "SiGe3", "host": "Ga", "guest": "Ti", "share": 0.2, "nitrogen": 0.2}, "what": "one periodic stack of amorphous Ga₀.₈Ti₀.₂O₁.₁₆N₀.₂₉ and SiGe₃(001), with two interfaces", "formula": "Ga48Ti12Ge64N20O82Si24", "method": "A stack is periodic, with two abrupt interfaces on SiGe₃(001), and has no native oxide, interlayer, hydrogen or fixed charge. The insulator has just enough extra anions to take the electrons of the faces' cut bonds. The channel is an unstrained, ordered cell of eight atoms, and not a random alloy. The insulator was melted and quenched between the faces by the learned potential PET-MAD, with every mass set to 25 u, under restraints that keep the channel whole, its back bonds free of anions, the anions apart and the film unpolarised. Then r²SCAN relaxed it for up to about eight steps at one k-point, with the channel's inner planes held, and lined up the two sides by the potentials at their atoms. The insulator's edges are medians over 6 cells of the glass alone, which PET-MAD quenched and r²SCAN relaxed. They are from PBE0 with 1/ε∞ of exact exchange, in one snapshot of PET-MAD's zero-point and 300 K vibrations. The channel's edges are HSE06's at r²SCAN's lattice, with the valence edge raised as spin–orbit coupling raises r²SCAN's. The code is our DFT code, but for the channel's lattice and spin–orbit shift and the glass's ε∞, which are VASP's.", "check_against_measurements": {"summary": "This method failed its check, against internal photoemission from one group on 12 channels and photoemission from seven groups on silicon. Between channels, a change in the insulator's conduction edge over the channel's valence edge was 0.68 eV off (root mean square), where 0.5 was allowed and predicting no change gives 0.70. A change of insulator was 0.69 eV off for electrons, against 0.64, and 0.87 for holes, against 0.92. Without silica, both were about twice as far off as predicting no change. Against internal photoemission, the conduction edges of insulators other than silica lay 0.5 eV too low on silicon, on average, and 0.5 eV too high on germanium. Barriers for holes were 0.7 eV too high on average, and Al₂O₃'s and HfO₂'s on silicon 0.9 to 2.3 eV too high. Nine of the alloy channels weren't compared, SiGe among them. The channel's gap, which the barrier for electrons subtracts, is unchecked, as are the density, the permittivity and the bonds.", "properties": {}}, "caveats": ["The potential feels no long-range field, and it sets where the ions near the interface end up, and so the interface's dipole. Melting eight pairs again in r²SCAN moved their mean barriers by up to 0.7 eV, and the standard errors leave that out.", "A stack has a gap if r²SCAN gives it over 0.3 eV at its one k-point. The others are averaged in, and the mean is unsound if they are the majority.", "By our own rule, a cell is partly crystallised if its cations' strongest Bragg peak is over half a perfect crystal's. Glassy ones have 0.15 to 0.4 of it, and some lie between.", "The hybrid's gaps of these glasses can miss those of real films by about 2 eV either way. Silica's is 9.9 eV against a measured 8.9 (Afanas'ev and Stesmans, 2000)."], "this_stack": {"electron_barrier_ev": 0.125, "hole_barrier_ev": 3.347, "r2scan_gap_at_one_k_point_ev": 0.325}, "mean_of_all_stacks": {"electron_barrier_ev": 0.581, "hole_barrier_ev": 2.89, "percent_with_a_gap": 90.0}, "partly_crystallised": false, "strongest_bragg_peak_of_the_cations": 0.283, "mean_atom_of_the_channel_faces": {"bonds_to_insulator_anions": 2.0, "bonds_to_insulator_cations": 0.0, "bonds_along_the_face": 0.0, "share_with_under_four_bonds": 0.062}, "largest_force_left_ev_angstrom": 0.137, "quench_ps": 14.7, "structure_from_learned_potential": {"lattice_angstrom": [[11.229, 0.0, 0.0], [0.0, 11.229, 0.0], [0.0, 0.0, 33.497]], "sites_fractional": [["Ge", 0.9748, 0.9666, 0.4253], ["Ge", 0.2786, 0.27, 0.4212], ["Ge", 0.0138, 0.5125, 0.4122], ["Ge", 0.2219, 0.7362, 0.4182], ["Ge", 0.5222, 0.9966, 0.4189], ["Ge", 0.7046, 0.2306, 0.4159], ["Ge", 0.467, 0.5038, 0.4191], ["Ge", 0.7534, 0.7604, 0.4135], ["Ge", 0.3741, 0.1159, 0.3798], ["Ge", 0.3643, 0.6338, 0.3738], ["Ge", 0.8713, 0.1215, 0.3823], ["Ge", 0.8646, 0.618, 0.3738], ["Si", 0.1334, 0.3678, 0.3768], ["Si", 0.118, 0.8813, 0.3777], ["Si", 0.6112, 0.3856, 0.3766], ["Si", 0.6293, 0.879, 0.3716], ["Si", 0.2466, 0.9989, 0.3372], ["Si", 0.2466, 0.4974, 0.3348], ["Si", 0.7543, 0.0039, 0.335], ["Si", 0.7424, 0.4938, 0.3347], ["Ge", 0.9999, 0.2458, 0.3381], ["Ge", 0.9982, 0.7501, 0.3358], ["Ge", 0.4953, 0.2487, 0.3364], ["Ge", 0.5013, 0.752, 0.3346], ["Ge", 0.1264, 0.1236, 0.2933], ["Ge", 0.3736, 0.3764, 0.2933], ["Ge", 0.1264, 0.6236, 0.2933], ["Ge", 0.3736, 0.8764, 0.2933], ["Ge", 0.6264, 0.1236, 0.2933], ["Ge", 0.8736, 0.3764, 0.2933], ["Ge", 0.6264, 0.6236, 0.2933], ["Ge", 0.8736, 0.8764, 0.2933], ["Ge", 0.0014, 0.9986, 0.2505], ["Ge", 0.2486, 0.2514, 0.2505], ["Ge", 0.0014, 0.4986, 0.2505], ["Ge", 0.2486, 0.7514, 0.2505], ["Ge", 0.5014, 0.9986, 0.2505], ["Ge", 0.7486, 0.2514, 0.2505], ["Ge", 0.5014, 0.4986, 0.2505], ["Ge", 0.7486, 0.7514, 0.2505], ["Ge", 0.3736, 0.1236, 0.2086], ["Ge", 0.3736, 0.6236, 0.2086], ["Ge", 0.8736, 0.1236, 0.2086], ["Ge", 0.8736, 0.6236, 0.2086], ["Si", 0.1264, 0.3764, 0.2086], ["Si", 0.1264, 0.8764, 0.2086], ["Si", 0.6264, 0.3764, 0.2086], ["Si", 0.6264, 0.8764, 0.2086], ["Si", 0.2486, 0.9986, 0.1676], ["Si", 0.2486, 0.4986, 0.1676], ["Si", 0.7486, 0.9986, 0.1676], ["Si", 0.7486, 0.4986, 0.1676], ["Ge", 0.0014, 0.2514, 0.1676], ["Ge", 0.0014, 0.7514, 0.1676], ["Ge", 0.5014, 0.2514, 0.1676], ["Ge", 0.5014, 0.7514, 0.1676], ["Ge", 0.1264, 0.1236, 0.1257], ["Ge", 0.3736, 0.3764, 0.1257], ["Ge", 0.1264, 0.6236, 0.1257], ["Ge", 0.3736, 0.8764, 0.1257], ["Ge", 0.6264, 0.1236, 0.1257], ["Ge", 0.8736, 0.3764, 0.1257], ["Ge", 0.6264, 0.6236, 0.1257], ["Ge", 0.8736, 0.8764, 0.1257], ["Ge", 0.9995, 0.9957, 0.0818], ["Ge", 0.2498, 0.2578, 0.0828], ["Ge", 0.0031, 0.5066, 0.0807], ["Ge", 0.2441, 0.7564, 0.0796], ["Ge", 0.5008, 0.9983, 0.0806], ["Ge", 0.748, 0.2466, 0.0828], ["Ge", 0.5084, 0.4963, 0.0824], ["Ge", 0.7481, 0.7497, 0.0806], ["Ge", 0.3679, 0.1297, 0.04], ["Ge", 0.3771, 0.6198, 0.0417], ["Ge", 0.8626, 0.1118, 0.0404], ["Ge", 0.8699, 0.6184, 0.0352], ["Si", 0.1443, 0.3962, 0.0399], ["Si", 0.1202, 0.8861, 0.0347], ["Si", 0.6389, 0.3756, 0.0394], ["Si", 0.6436, 0.891, 0.0383], ["Si", 0.2123, 0.0532, 0.997], ["Si", 0.2962, 0.4861, 0.9926], ["Si", 0.8007, 0.0051, 0.9764], ["Si", 0.7929, 0.4494, 0.9951], ["Ge", 0.0068, 0.2568, 0.0135], ["Ge", 0.9788, 0.762, 0.9908], ["Ge", 0.4931, 0.2686, 0.9989], ["Ge", 0.5062, 0.7587, 0.0076], ["O", 0.4634, 0.5993, 0.4643], ["O", 0.9102, 0.1867, 0.8079], ["N", 0.1697, 0.2513, 0.5496], ["O", 0.495, 0.9885, 0.9031], ["O", 0.4873, 0.0783, 0.6546], ["O", 0.2024, 0.2063, 0.4617], ["Ti", 0.2626, 0.7144, 0.8523], ["Ga", 0.5491, 0.1724, 0.5437], ["Ti", 0.7458, 0.3384, 0.5117], ["O", 0.2975, 0.9961, 0.9636], ["N", 0.7075, 0.5985, 0.6628], ["Ga", 0.4233, 0.7601, 0.769], ["O", 0.4759, 0.4341, 0.8139], ["O", 0.1757, 0.545, 0.6864], ["N", 0.2251, 0.7419, 0.4725], ["O", 0.0892, 0.2092, 0.7548], ["N", 0.7119, 0.3428, 0.6175], ["Ti", 0.8015, 0.2098, 0.6031], ["Ga", 0.719, 0.6865, 0.7839], ["O", 0.941, 0.9512, 0.7602], ["N", 0.8618, 0.5934, 0.8774], ["Ga", 0.2501, 0.9553, 0.6272], ["O", 0.0637, 0.4279, 0.9105], ["O", 0.0992, 0.9177, 0.6402], ["O", 0.2681, 0.9923, 0.5129], ["Ti", 0.8263, 0.763, 0.8659], ["N", 0.1097, 0.1601, 0.9808], ["Ga", 0.3548, 0.6904, 0.929], ["O", 0.9004, 0.4249, 0.6753], ["O", 0.9583, 0.6835, 0.6909], ["Ga", 0.0161, 0.1241, 0.937], ["N", 0.3291, 0.3628, 0.7398], ["N", 0.4505, 0.7575, 0.5259], ["O", 0.778, 0.8852, 0.541], ["Ti", 0.7005, 0.2019, 0.7456], ["O", 0.0783, 0.9894, 0.9127], ["Ti", 0.6019, 0.1214, 0.9121], ["N", 0.9821, 0.8228, 0.8624], ["O", 0.5609, 0.2184, 0.9533], ["Ga", 0.2097, 0.251, 0.7189], ["Ga", 0.361, 0.1984, 0.8541], ["Ga", 0.33, 0.6429, 0.5042], ["Ga", 0.7922, 0.008, 0.6626], ["N", 0.2465, 0.3084, 0.8396], ["O", 0.5383, 0.0085, 0.5496], ["O", 0.272, 0.0859, 0.8809], ["O", 0.7275, 0.4906, 0.9545], ["Ga", 0.1343, 0.2591, 0.6152], ["O", 0.488, 0.9024, 0.4599], ["Ga", 0.8524, 0.2085, 0.8597], ["Ti", 0.9838, 0.8374, 0.8066], ["Ga", 0.33, 0.9631, 0.9123], ["N", 0.0064, 0.4208, 0.8212], ["O", 0.6836, 0.0437, 0.7849], ["Ga", 0.008, 0.2129, 0.5439], ["Ga", 0.1011, 0.6783, 0.5625], ["O", 0.2071, 0.4189, 0.607], ["O", 0.3447, 0.8988, 0.6717], ["O", 0.7682, 0.5348, 0.7887], ["O", 0.4841, 0.2577, 0.5873], ["Ti", 0.4074, 0.1971, 0.6318], ["O", 0.0941, 0.9938, 0.8163], ["O", 0.6449, 0.336, 0.708], ["O", 0.7312, 0.3168, 0.4595], ["O", 0.6155, 0.1149, 0.4378], ["O", 0.336, 0.8855, 0.5862], ["O", 0.7435, 0.0343, 0.7135], ["Ga", 0.7473, 0.4882, 0.9017], ["O", 0.2908, 0.1127, 0.7067], ["Ti", 0.6081, 0.3431, 0.8404], ["O", 0.8487, 0.8509, 0.6559], ["N", 0.2583, 0.8123, 0.8998], ["O", 0.9467, 0.0654, 0.5539], ["Ga", 0.5431, 0.7505, 0.4778], ["Ga", 0.2101, 0.5653, 0.6327], ["O", 0.4193, 0.202, 0.5095], ["Ga", 0.4777, 0.3046, 0.7158], ["N", 0.3963, 0.3711, 0.4405], ["N", 0.0184, 0.9694, 0.4779], ["Ti", 0.9272, 0.9312, 0.5269], ["O", 0.262, 0.6507, 0.5594], ["O", 0.2545, 0.129, 0.6206], ["O", 0.4602, 0.9177, 0.749], ["O", 0.5339, 0.5514, 0.5895], ["O", 0.0782, 0.6659, 0.6174], ["N", 0.4854, 0.7636, 0.9544], ["O", 0.5195, 0.2357, 0.8714], ["O", 0.0518, 0.8171, 0.5397], ["Ga", 0.3674, 0.7429, 0.6801], ["O", 0.8649, 0.1584, 0.6548], ["Ga", 0.9748, 0.3261, 0.7747], ["Ga", 0.3183, 0.3925, 0.7987], ["Ga", 0.0105, 0.79, 0.6503], ["O", 0.3162, 0.7875, 0.8088], ["O", 0.2491, 0.5426, 0.7865], ["Ga", 0.4058, 0.7269, 0.5823], ["O", 0.9013, 0.3568, 0.9856], ["O", 0.1291, 0.6162, 0.402], ["O", 0.5793, 0.795, 0.6023], ["O", 0.2753, 0.5711, 0.9543], ["O", 0.3479, 0.663, 0.633], ["N", 0.772, 0.3563, 0.8625], ["Ga", 0.7928, 0.719, 0.6882], ["Ga", 0.5839, 0.3983, 0.5846], ["O", 0.4127, 0.3189, 0.6644], ["O", 0.9208, 0.3052, 0.5105], ["O", 0.6693, 0.9947, 0.9531], ["N", 0.0301, 0.7064, 0.9427], ["Ga", 0.7304, 0.4306, 0.6672], ["O", 0.6953, 0.8026, 0.8938], ["Ga", 0.6276, 0.6481, 0.6193], ["N", 0.3891, 0.6628, 0.7253], ["O", 0.8637, 0.2578, 0.7353], ["Ga", 0.1994, 0.4211, 0.5503], ["O", 0.1322, 0.6161, 0.8573], ["O", 0.4148, 0.1082, 0.8121], ["Ga", 0.0875, 0.5574, 0.8001], ["O", 0.0407, 0.4609, 0.7468], ["O", 0.8723, 0.8799, 0.975], ["Ga", 0.0819, 0.8258, 0.9088], ["O", 0.3215, 0.4698, 0.5174], ["O", 0.3931, 0.6337, 0.8734], ["Ti", 0.4214, 0.029, 0.703], ["Ga", 0.011, 0.0855, 0.7804], ["Ga", 0.5915, 0.8652, 0.9279], ["O", 0.6833, 0.7071, 0.4564], ["O", 0.7281, 0.7775, 0.735], ["Ga", 0.1051, 0.3566, 0.8647], ["Ga", 0.4326, 0.3653, 0.4954], ["Ga", 0.019, 0.5807, 0.9045], ["O", 0.0444, 0.7068, 0.7841], ["N", 0.5231, 0.1471, 0.7344], ["O", 0.6083, 0.501, 0.8706], ["O", 0.3878, 0.3795, 0.981], ["O", 0.6575, 0.2746, 0.7917], ["O", 0.7306, 0.1176, 0.881], ["Ga", 0.9432, 0.2671, 0.6862], ["O", 0.7173, 0.2028, 0.5491], ["N", 0.8093, 0.8058, 0.8101], ["Ga", 0.6621, 0.9256, 0.5777], ["O", 0.0161, 0.1936, 0.8821], ["O", 0.5528, 0.6913, 0.7989], ["O", 0.5755, 0.3692, 0.5263], ["Ga", 0.153, 0.8787, 0.4938], ["O", 0.7892, 0.4875, 0.524], ["Ga", 0.1165, 0.062, 0.8645], ["Ga", 0.9463, 0.4731, 0.5098], ["Ga", 0.7758, 0.9282, 0.7581], ["Ti", 0.5197, 0.0475, 0.7801], ["Ga", 0.508, 0.5823, 0.8382], ["Ga", 0.4035, 0.92, 0.5336], ["Ga", 0.2859, 0.5313, 0.7306], ["Ga", 0.01, 0.5303, 0.6996], ["O", 0.1056, 0.2685, 0.6732], ["O", 0.0652, 0.524, 0.5436], ["O", 0.7227, 0.0414, 0.6127], ["O", 0.8616, 0.1072, 0.9488], ["O", 0.9685, 0.2665, 0.5967], ["O", 0.9923, 0.5274, 0.4629], ["Ga", 0.8532, 0.4845, 0.8324], ["O", 0.8581, 0.8616, 0.4334], ["Ga", 0.2567, 0.1594, 0.5107]]}, "structure_after_r2scan": {"lattice_angstrom": [[11.229, 0.0, 0.0], [0.0, 11.229, 0.0], [0.0, 0.0, 33.497]], "sites_fractional": [["Ge", 0.9747, 0.9672, 0.425], ["Ge", 0.2779, 0.2722, 0.422], ["Ge", 0.0183, 0.5092, 0.4113], ["Ge", 0.2193, 0.7292, 0.4202], ["Ge", 0.5253, 0.9974, 0.4188], ["Ge", 0.7069, 0.2302, 0.4167], ["Ge", 0.4694, 0.4998, 0.4181], ["Ge", 0.7612, 0.7591, 0.4147], ["Ge", 0.3714, 0.1149, 0.3816], ["Ge", 0.3622, 0.6325, 0.3753], ["Ge", 0.8722, 0.1221, 0.3829], ["Ge", 0.8725, 0.6195, 0.3741], ["Si", 0.1359, 0.3684, 0.3764], ["Si", 0.1171, 0.8751, 0.3792], ["Si", 0.6162, 0.3851, 0.3774], ["Si", 0.6315, 0.8739, 0.3733], ["Si", 0.2462, 0.996, 0.3376], ["Si", 0.247, 0.4986, 0.3345], ["Si", 0.7534, 0.0025, 0.3355], ["Si", 0.7461, 0.4956, 0.3349], ["Ge", 0.0011, 0.2465, 0.3375], ["Ge", 0.9994, 0.7513, 0.3348], ["Ge", 0.4958, 0.2486, 0.3371], ["Ge", 0.5001, 0.7507, 0.3349], ["Ge", 0.1264, 0.1236, 0.2933], ["Ge", 0.3736, 0.3764, 0.2933], ["Ge", 0.1264, 0.6236, 0.2933], ["Ge", 0.3736, 0.8764, 0.2933], ["Ge", 0.6264, 0.1236, 0.2933], ["Ge", 0.8736, 0.3764, 0.2933], ["Ge", 0.6264, 0.6236, 0.2933], ["Ge", 0.8736, 0.8764, 0.2933], ["Ge", 0.0014, 0.9986, 0.2505], ["Ge", 0.2486, 0.2514, 0.2505], ["Ge", 0.0014, 0.4986, 0.2505], ["Ge", 0.2486, 0.7514, 0.2505], ["Ge", 0.5014, 0.9986, 0.2505], ["Ge", 0.7486, 0.2514, 0.2505], ["Ge", 0.5014, 0.4986, 0.2505], ["Ge", 0.7486, 0.7514, 0.2505], ["Ge", 0.3736, 0.1236, 0.2086], ["Ge", 0.3736, 0.6236, 0.2086], ["Ge", 0.8736, 0.1236, 0.2086], ["Ge", 0.8736, 0.6236, 0.2086], ["Si", 0.1264, 0.3764, 0.2086], ["Si", 0.1264, 0.8764, 0.2086], ["Si", 0.6264, 0.3764, 0.2086], ["Si", 0.6264, 0.8764, 0.2086], ["Si", 0.2486, 0.9986, 0.1676], ["Si", 0.2486, 0.4986, 0.1676], ["Si", 0.7486, 0.9986, 0.1676], ["Si", 0.7486, 0.4986, 0.1676], ["Ge", 0.0014, 0.2514, 0.1676], ["Ge", 0.0014, 0.7514, 0.1676], ["Ge", 0.5014, 0.2514, 0.1676], ["Ge", 0.5014, 0.7514, 0.1676], ["Ge", 0.1264, 0.1236, 0.1257], ["Ge", 0.3736, 0.3764, 0.1257], ["Ge", 0.1264, 0.6236, 0.1257], ["Ge", 0.3736, 0.8764, 0.1257], ["Ge", 0.6264, 0.1236, 0.1257], ["Ge", 0.8736, 0.3764, 0.1257], ["Ge", 0.6264, 0.6236, 0.1257], ["Ge", 0.8736, 0.8764, 0.1257], ["Ge", 0.9995, 0.9948, 0.0823], ["Ge", 0.2506, 0.258, 0.0832], ["Ge", 0.0041, 0.5057, 0.0812], ["Ge", 0.2441, 0.7564, 0.0806], ["Ge", 0.5004, 0.9979, 0.081], ["Ge", 0.7486, 0.2454, 0.0834], ["Ge", 0.5087, 0.4959, 0.0831], ["Ge", 0.7477, 0.7493, 0.0809], ["Ge", 0.3677, 0.1285, 0.0403], ["Ge", 0.3767, 0.62, 0.0429], ["Ge", 0.8651, 0.1133, 0.041], ["Ge", 0.8706, 0.6179, 0.036], ["Si", 0.1453, 0.3964, 0.0402], ["Si", 0.1211, 0.8842, 0.0353], ["Si", 0.6377, 0.3735, 0.0404], ["Si", 0.6467, 0.8949, 0.0383], ["Si", 0.2119, 0.0503, 0.9985], ["Si", 0.2971, 0.4862, 0.9946], ["Si", 0.7987, 0.0006, 0.98], ["Si", 0.7913, 0.4493, 0.9974], ["Ge", 0.0085, 0.2568, 0.0152], ["Ge", 0.9803, 0.7608, 0.9931], ["Ge", 0.4926, 0.2676, 0.0007], ["Ge", 0.5057, 0.7602, 0.0095], ["O", 0.4688, 0.5939, 0.465], ["O", 0.9116, 0.1872, 0.809], ["N", 0.1714, 0.2492, 0.5514], ["O", 0.4942, 0.9869, 0.9046], ["O", 0.4863, 0.0738, 0.6566], ["O", 0.2012, 0.2204, 0.4647], ["Ti", 0.2631, 0.7128, 0.8537], ["Ga", 0.5514, 0.1697, 0.5431], ["Ti", 0.7473, 0.3386, 0.5132], ["O", 0.2969, 0.9937, 0.9647], ["N", 0.7003, 0.5975, 0.6636], ["Ga", 0.4228, 0.758, 0.7698], ["O", 0.4755, 0.4308, 0.8151], ["O", 0.1767, 0.5452, 0.6853], ["N", 0.2488, 0.761, 0.4731], ["O", 0.0895, 0.2081, 0.7561], ["N", 0.7127, 0.3385, 0.6193], ["Ti", 0.8023, 0.2077, 0.603], ["Ga", 0.7198, 0.6836, 0.7852], ["O", 0.938, 0.9498, 0.7618], ["N", 0.8634, 0.5887, 0.8794], ["Ga", 0.2429, 0.9558, 0.6292], ["O", 0.0652, 0.4234, 0.9112], ["O", 0.0962, 0.9153, 0.646], ["O", 0.2781, 0.9961, 0.5108], ["Ti", 0.8268, 0.7586, 0.8688], ["N", 0.1089, 0.1566, 0.9824], ["Ga", 0.355, 0.6867, 0.9306], ["O", 0.8978, 0.4215, 0.6764], ["O", 0.9565, 0.6772, 0.6901], ["Ga", 0.0134, 0.1189, 0.9393], ["N", 0.3273, 0.3614, 0.7402], ["N", 0.4581, 0.7574, 0.5263], ["O", 0.7808, 0.882, 0.5407], ["Ti", 0.6995, 0.2035, 0.746], ["O", 0.0796, 0.9871, 0.9144], ["Ti", 0.6036, 0.1169, 0.9145], ["N", 0.9814, 0.8223, 0.8641], ["O", 0.5604, 0.2159, 0.9545], ["Ga", 0.2074, 0.2506, 0.7193], ["Ga", 0.3618, 0.195, 0.855], ["Ga", 0.3345, 0.6449, 0.5047], ["Ga", 0.7894, 0.0037, 0.6605], ["N", 0.247, 0.3049, 0.8401], ["O", 0.5425, 0.0053, 0.546], ["O", 0.2716, 0.0834, 0.8818], ["O", 0.7268, 0.489, 0.9562], ["Ga", 0.1354, 0.2606, 0.6153], ["O", 0.5013, 0.9022, 0.463], ["Ga", 0.8513, 0.2053, 0.8607], ["Ti", 0.98, 0.8353, 0.8082], ["Ga", 0.3294, 0.9611, 0.9136], ["N", 0.0068, 0.419, 0.8217], ["O", 0.6879, 0.0409, 0.7842], ["Ga", 0.0101, 0.2071, 0.5448], ["Ga", 0.1022, 0.6786, 0.56], ["O", 0.2022, 0.4225, 0.6059], ["O", 0.3389, 0.8977, 0.675], ["O", 0.7664, 0.5311, 0.7907], ["O", 0.4878, 0.2477, 0.5884], ["Ti", 0.4073, 0.1909, 0.6323], ["O", 0.091, 0.9925, 0.8181], ["O", 0.6431, 0.3358, 0.7091], ["O", 0.7261, 0.3107, 0.462], ["O", 0.6176, 0.1135, 0.4382], ["O", 0.3289, 0.8977, 0.5887], ["O", 0.7398, 0.0299, 0.7112], ["Ga", 0.7467, 0.485, 0.9034], ["O", 0.2895, 0.1117, 0.7092], ["Ti", 0.608, 0.3403, 0.8418], ["O", 0.8457, 0.8456, 0.6556], ["N", 0.2584, 0.8092, 0.9016], ["O", 0.9519, 0.0586, 0.555], ["Ga", 0.5549, 0.7351, 0.4795], ["Ga", 0.2113, 0.5688, 0.631], ["O", 0.4217, 0.2046, 0.5101], ["Ga", 0.4756, 0.3027, 0.7162], ["N", 0.4001, 0.369, 0.441], ["N", 0.0224, 0.9746, 0.4777], ["Ti", 0.9291, 0.9292, 0.5252], ["O", 0.2634, 0.6589, 0.5589], ["O", 0.2506, 0.1305, 0.6236], ["O", 0.4619, 0.9156, 0.7502], ["O", 0.5326, 0.5408, 0.5919], ["O", 0.0771, 0.6663, 0.6154], ["N", 0.484, 0.7624, 0.956], ["O", 0.5191, 0.2362, 0.8728], ["O", 0.0524, 0.8174, 0.5382], ["Ga", 0.3625, 0.7408, 0.6804], ["O", 0.864, 0.1531, 0.6547], ["Ga", 0.9754, 0.3251, 0.7751], ["Ga", 0.3178, 0.3897, 0.7991], ["Ga", 0.0078, 0.7854, 0.6499], ["O", 0.3166, 0.7847, 0.8099], ["O", 0.2483, 0.5396, 0.787], ["Ga", 0.3982, 0.7519, 0.5814], ["O", 0.8994, 0.3562, 0.9882], ["O", 0.1342, 0.599, 0.4305], ["O", 0.5783, 0.7947, 0.6026], ["O", 0.2747, 0.5677, 0.9552], ["O", 0.3468, 0.6678, 0.6323], ["N", 0.7718, 0.3538, 0.8637], ["Ga", 0.7913, 0.7146, 0.688], ["Ga", 0.5845, 0.391, 0.5859], ["O", 0.413, 0.3139, 0.6647], ["O", 0.9197, 0.3009, 0.5139], ["O", 0.669, 0.9912, 0.9541], ["N", 0.0292, 0.7039, 0.9442], ["Ga", 0.7286, 0.4304, 0.6675], ["O", 0.6922, 0.7958, 0.8953], ["Ga", 0.6201, 0.6453, 0.6193], ["N", 0.3854, 0.662, 0.726], ["O", 0.8634, 0.2535, 0.7356], ["Ga", 0.1991, 0.4185, 0.5488], ["O", 0.134, 0.6132, 0.8586], ["O", 0.4207, 0.1027, 0.8143], ["Ga", 0.0879, 0.5562, 0.8014], ["O", 0.0406, 0.46, 0.7469], ["O", 0.8725, 0.8761, 0.9769], ["Ga", 0.0813, 0.8236, 0.9105], ["O", 0.3252, 0.4713, 0.5186], ["O", 0.3935, 0.6311, 0.8744], ["Ti", 0.4176, 0.0255, 0.7042], ["Ga", 0.0104, 0.0838, 0.7815], ["Ga", 0.5904, 0.8629, 0.9292], ["O", 0.6948, 0.7, 0.458], ["O", 0.7334, 0.7737, 0.7362], ["Ga", 0.1044, 0.3525, 0.8651], ["Ga", 0.4366, 0.3679, 0.4954], ["Ga", 0.0206, 0.5768, 0.9067], ["O", 0.044, 0.7057, 0.7863], ["N", 0.5221, 0.1469, 0.7358], ["O", 0.6088, 0.4985, 0.8714], ["O", 0.3886, 0.3796, 0.9831], ["O", 0.6586, 0.2708, 0.7927], ["O", 0.7301, 0.1143, 0.8818], ["Ga", 0.9408, 0.2629, 0.6858], ["O", 0.719, 0.2016, 0.5508], ["N", 0.8103, 0.7968, 0.8134], ["Ga", 0.6606, 0.9219, 0.5757], ["O", 0.0148, 0.1908, 0.8836], ["O", 0.5526, 0.6886, 0.7994], ["O", 0.5771, 0.3672, 0.5281], ["Ga", 0.1583, 0.8861, 0.493], ["O", 0.7933, 0.4863, 0.5266], ["Ga", 0.115, 0.0603, 0.8662], ["Ga", 0.9461, 0.469, 0.5066], ["Ga", 0.7758, 0.9294, 0.7546], ["Ti", 0.5234, 0.0457, 0.7805], ["Ga", 0.5082, 0.5799, 0.8391], ["Ga", 0.4265, 0.922, 0.5147], ["Ga", 0.2844, 0.5293, 0.7308], ["Ga", 0.0118, 0.5252, 0.6988], ["O", 0.1038, 0.2704, 0.674], ["O", 0.0698, 0.5262, 0.5376], ["O", 0.7212, 0.0376, 0.6113], ["O", 0.8593, 0.1016, 0.9509], ["O", 0.969, 0.2624, 0.598], ["O", 0.9374, 0.4743, 0.454], ["Ga", 0.8537, 0.4819, 0.8339], ["O", 0.8598, 0.8626, 0.437], ["Ga", 0.2602, 0.1617, 0.5114]]}, "definitions": "The barrier for holes is the channel's valence edge less the insulator's, and that for electrons is the insulator's conduction edge less the channel's. By our own rule, the glass's valence edge passes over one filled level for every 20 anions, which in oxides usually puts it 0.2 to 0.7 eV under the highest, and with nitrogen can put it further. Its conduction edge passes over up to as many empty levels that are spread over fewer than ten atoms.", "run_times": ["r²SCAN and HSE06 on the channel's crystal in our DFT code (8 atoms): 227 s on 16 vCPUs (AMD EPYC).", "melt, quench and vibrations of the glass with PET-MAD, 6 runs (123 atoms): 2,205 to 3,035 s each on 4 vCPUs (AMD EPYC).", "r²SCAN relaxation of the glass in our DFT code, 6 runs (123 atoms): 176 to 887 s each on 16 vCPUs (AMD EPYC, Intel Xeon).", "levels of the glass in our DFT code, once with HSE06 and twice with dielectric-dependent PBE0, 6 runs (123 atoms): 501 to 968 s each on 16 vCPUs (AMD EPYC, Intel Xeon).", "melt and quench of the insulator on the channel with PET-MAD, 10 runs (250 atoms): 577 to 1,654 s each on 16 vCPUs (AMD EPYC, Intel Xeon).", "r²SCAN relaxation of the stack in our DFT code, 10 runs (250 atoms): 303 to 751 s each on 16 vCPUs (AMD EPYC, Intel Xeon)."]}